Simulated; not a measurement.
{"material": "amorphous Co₈₅B₁₅", "nominal_atomic_percent": {"B": 15.0, "Co": 85.0}, "how_its_cells_were_made": "The learned potential PET-OMat-S 1.0 cooled 4 melts of about 100 atoms (starting temperature 2400 to 2700 K) at 67 to 75 K/ps, with its pressure corrected to DFT's, to 45% of their starting temperature, and then to 300 K in a few ps. VASP, in r²SCAN at one k-point, with collinear spin from a ferromagnetic start, then relaxed each glass's atoms and volume at 0 K. So fast a quench leaves more disorder than a real glass has, and the composition may really crystallise or unmix.", "cell": "Number 3 of 4. One cell's values scatter about the glass's.", "atoms_in_the_cell": {"B": 15, "Co": 85}, "structure": {"method": "A learned potential's quench, relaxed in r²SCAN by VASP.", "cubic_cell_side_angstrom": 10.02, "positions_angstrom": {"B": [[0.06, 2.06, 9.77], [3.85, 3.88, 3.01], [6.94, 3.85, 5.63], [7.56, 7.74, 9.44], [8.52, 0.83, 0.17], [9.52, 9.33, 2.76], [4.8, 6.2, 5.29], [4.26, 7.48, 3.93], [9.34, 1.14, 7.01], [9.85, 2.99, 2.98], [3.73, 5.33, 8.43], [4.03, 4.69, 0.09], [5.54, 3.81, 0.38], [1.87, 2.5, 6.21], [9.86, 4.18, 4.29]], "Co": [[2.73, 6.03, 6.17], [7.53, 9.77, 8.69], [8.11, 5.74, 8.28], [1.16, 7.99, 6.69], [8.92, 8.77, 0.63], [2.74, 3.86, 7.4], [2.76, 9.23, 8.5], [0.58, 2.76, 7.82], [7.45, 5.04, 2.29], [6.51, 1.58, 4.14], [8.55, 5.81, 4.18], [4.63, 3.16, 8.72], [9.74, 4.17, 9.7], [4.3, 2.07, 3.57], [7.93, 7.92, 2.64], [6.54, 6.75, 1.0], [9.12, 9.11, 6.71], [7.45, 4.21, 0.07], [4.94, 5.22, 1.84], [5.31, 8.16, 5.54], [2.46, 4.89, 1.77], [1.13, 5.8, 3.91], [2.2, 1.46, 9.46], [6.54, 1.81, 0.17], [2.16, 6.87, 8.4], [3.73, 9.42, 3.58], [4.96, 8.03, 1.99], [1.19, 2.86, 1.26], [6.65, 9.32, 0.88], [5.36, 8.21, 9.43], [2.51, 1.26, 4.78], [2.71, 7.19, 2.22], [0.52, 5.35, 7.86], [9.19, 6.67, 6.38], [8.57, 0.25, 4.52], [6.81, 5.89, 5.99], [3.53, 5.64, 3.87], [1.05, 6.11, 0.32], [3.86, 2.9, 1.13], [8.71, 2.64, 1.34], [5.35, 2.64, 6.01], [4.86, 4.83, 6.76], [8.74, 6.29, 0.51], [0.42, 0.52, 1.06], [3.65, 6.73, 0.12], [0.04, 2.22, 5.32], [8.8, 4.27, 6.26], [6.94, 9.91, 6.2], [4.44, 7.14, 7.5], [5.68, 5.59, 9.11], [6.11, 6.61, 3.66], [0.45, 1.21, 3.2], [6.12, 1.5, 7.84], [8.38, 2.19, 8.6], [6.25, 9.3, 3.62], [9.63, 7.65, 8.6], [7.97, 0.62, 2.25], [2.16, 4.16, 9.53], [3.1, 9.16, 6.11], [5.6, 4.3, 4.2], [2.64, 1.13, 2.1], [1.12, 4.38, 5.81], [3.41, 3.61, 5.21], [2.23, 7.71, 4.5], [0.84, 9.74, 4.95], [1.52, 9.14, 2.66], [1.31, 8.43, 0.2], [3.35, 9.28, 0.89], [6.83, 3.84, 7.75], [1.79, 3.37, 3.54], [4.82, 0.51, 5.37], [0.01, 0.18, 8.77], [6.98, 7.74, 7.47], [3.54, 1.47, 7.23], [7.8, 2.07, 6.14], [8.09, 3.27, 3.9], [1.36, 0.61, 6.94], [6.25, 3.0, 2.19], [0.18, 7.24, 2.16], [9.83, 7.85, 4.35], [5.17, 0.71, 1.95], [7.64, 7.96, 5.06], [9.9, 4.8, 2.13], [5.01, 9.5, 7.57], [4.51, 0.75, 9.55]]}}, "density": {"method": "The volume that VASP's r²SCAN gave after the learned potential's quench.", "known_error": "Against 31 measured amorphous metals it was 3% high on average, and its root-mean-square error in a change was 9%.", "g_per_cm3": 8.54}}